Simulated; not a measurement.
{"conductor": "RuAl (CsCl type)", "fault": "Al-rich antiphase boundary on (1 1 1), with the vector 1/2[1 -1 1]", "series": ["Planar faults in RuAl (CsCl type)", "The Al-rich antiphase boundary on (1 1 1), with the vector 1/2[1 -1 1], in CsCl type conductors"], "method_of_the_energies": "Plane-wave PAW DFT in our DFT code, at 0 K, without vibrations or spin–orbit coupling. The periodic cell has 46 atoms, and two faults about 20 Å apart, which an inversion makes alike. r²SCAN relaxed its atoms (to 0.015 eV/Å, on a coarser mesh, and without the program's test for saddles) and its third vector. The energies are single points on a mesh of 776 k-points in the whole zone, in 2 layers along the normal, with a Gaussian smearing of 0.15 eV extrapolated to none, and with the search for lower electronic states on. Those in PBEsol and RPBE are on r²SCAN's structures, scaled evenly to each method's own bulk volume. The plane waves fade out smoothly around 450 eV in r²SCAN, 450 eV in PBEsol and 450 eV in RPBE. The fault's energy is the excess over the perfect crystal, on the same k-points in the plane, so that much of their error cancels. This fault is off the crystal's composition, so its energy depends on the chemical potential of Al. It's given at that of elemental Al, the highest possible, at which the compound needn't be stable. It rises by 1.04 J/m² for each eV by which that potential is lower. Its negative value means that the compound isn't stable beside elemental Al.", "method_of_the_resistance": "Landauer transmission at zero bias between two semi-infinite perfect crystals, from plane-wave PAW DFT in our DFT code, in r²SCAN, PBEsol and LAK (the meta-GGA of Lebeda, Aschebrock and Kümmel), all on one structure. The junction's potential comes from a slab of 58 atoms, with about 15 Å or more of each crystal, k-points that span 38 Å or more, a Gaussian smearing of 0.1 eV and no search for lower electronic states. The program then solved that slab again with Fermi–Dirac occupations at 300 K, on k-points that it chose for an error of 2% in the resistance (400 inequivalent ones in r²SCAN, where the table of runs counts the first run's). Each crystal's potential comes from a bulk run of its own. The plane waves fade out smoothly around 450 eV in r²SCAN, 360 eV in PBEsol and 570 eV in LAK. The conductance per area, G, is averaged over the electrons' energies at 300 K, with the atoms at rest, and is summed over 727 inequivalent k-points in r²SCAN, which the program refined. With G₁ and G₂ the perfect crystals' ballistic conductances, the specific resistance is 1/G − (1/G₁ + 1/G₂)/2, a formula that takes the arriving electrons' directions to be randomised. 1 fΩ m² is 10⁻¹⁵ Ω m². The junction is one fault of the periodic cell, cut midway to the next on each side, and not relaxed again.", "structure_found_by": "The crystal above a plane was moved by the vector, which has a part along the normal, so that atomic layers are missing or doubled there. The plane's place was chosen to leave it Al-rich. r²SCAN relaxed that from a shaken start, in its smallest repeat. So it's the sharp fault, with no search for a wider or rebuilt one.", "tests": "For four faults in Cu, Ru and NiAl, a cell about 1.5 times as long, on finer meshes, changed the energy by under 1% and the resistance by under 3%. On 15 ordered grain boundaries in 11 conductors, 25 Å of each crystal in the slab changed the resistance by at most 0.5%. As a second code, SIESTA with TBtrans repeated 21 of our smaller general boundaries and faults in PBEsol, on the same structures and by the same formula. Of those, 9 had guests, and all were drawn at random. Our DFT code's whole resistance differed from SIESTA's by a median 0.9%, and by at most 19%.", "lab_check": "We found no usable measurement of the resistance of a boundary or fault in such a compound. On elemental metals' clean boundaries this method missed its lab check, as in earlier studies, since real polycrystals resisted up to several times as much. These energies haven't been compared with measurements.", "geometry": {"r²SCAN_lattice_constants_A": [2.983, 2.983, 2.983], "further_slide_as_it_relaxed_A": 0.0, "Al_atoms_beyond_the_formula's_per_nm2": 6.5}, "energy_at_the_chemical_potential_of_elemental_Al_J_m2": {"r²SCAN": -0.19, "PBEsol": -0.082, "RPBE": -0.092}, "resistance": {"r²SCAN": {"specific_resistance_fOhm_m2": 1.35, "conductance_per_fOhm_m2": 0.4834, "perfect_crystal's_ballistic_conductance_per_fOhm_m2": 1.39, "percent_of_channels_reflected": 65.2, "program's_estimate_of_the_k_sum's_error_in_the_conductance_percent": 1.4}, "PBEsol": {"specific_resistance_fOhm_m2": 1.25, "conductance_per_fOhm_m2": 0.507, "perfect_crystal's_ballistic_conductance_per_fOhm_m2": 1.38, "percent_of_channels_reflected": 63.2, "program's_estimate_of_the_k_sum's_error_in_the_conductance_percent": 1.4}, "LAK": {"specific_resistance_fOhm_m2": 1.48, "conductance_per_fOhm_m2": 0.4556, "perfect_crystal's_ballistic_conductance_per_fOhm_m2": 1.39, "percent_of_channels_reflected": 67.2, "program's_estimate_of_the_k_sum's_error_in_the_conductance_percent": 1.2}}, "its_range_across_methods_as_percent_of_their_mean": 16.8, "resistivity_that_one_such_fault_across_a_line_every_10_nm_would_add_uOhm_cm": {"r²SCAN": 13.5, "PBEsol": 12.5, "LAK": 14.8}, "copper_by_the_same_methods": {"of": "the mean of six asymmetric high-angle grain boundaries", "specific_resistance_fOhm_m2": {"r²SCAN": 0.185, "PBEsol": 0.184, "LAK": 0.19}, "this_one's_over_that": {"r²SCAN": 7.3, "PBEsol": 6.8, "LAK": 7.8}}, "the_fault": {"about": "In r²SCAN, against the perfect crystal with as many atoms, so that the excess volume and the changes in pairs include the change of composition. An atom is disturbed if its dozen or so nearest neighbours lie, as a root mean square, over 0.26 Å from their places on either side, where one of the wrong element counts as missing.", "repeat's_area_A2": 15.4, "excess_volume_A3_per_A2": 0.24, "disturbed_atoms_per_nm2": 38.9, "thickness_of_their_layer_A": 4.7, "change_in_pairs_within_2.78_A_per_nm2": {"Al–Al": 19.5, "Al–Ru": -38.9, "Ru–Ru": 6.5}, "shortest_distances_A": {"Al–Al": {"here": 2.69, "in_the_bulk": 2.98}, "Al–Ru": {"here": 2.52, "in_the_bulk": 2.58}, "Ru–Ru": {"here": 2.59, "in_the_bulk": 2.98}}, "roomiest_hole's_distance_to_its_atoms_A": {"here": 1.73, "in_the_bulk": 1.67}}, "structure": {"repeat_in_the_plane_A": [[4.2186, 0.0, 0.0], [2.1093, 3.6535, 0.0]], "lower_crystal": {"fills_the_heights_below_A": -0.431, "vectors_A": [[-2.1093, -3.6535, 0.0], [2.1093, -3.6535, 0.0], [0.0, -2.4357, 1.7223]], "atoms_A": [["Ru", 0.0, 0.0, 0.0], ["Al", 0.0, 0.0, 2.583]]}, "atoms_between_A": [["Ru", 0.0, 0.0, 0.0], ["Al", 4.219, 2.436, 0.861], ["Ru", 2.109, 1.218, 1.721], ["Al", 0.0, 0.0, 2.578], ["Ru", 4.219, 2.435, 3.446], ["Al", 2.109, 1.218, 4.32], ["Ru", 0.0, 0.0, 5.144], ["Al", 4.218, 2.435, 6.04], ["Ru", 2.109, 1.217, 6.92], ["Al", 0.0, -0.001, 7.673], ["Ru", 4.218, 2.435, 8.726], ["Al", 2.108, 1.217, 9.444], ["Al", -0.003, -0.002, 10.6], ["Ru", 4.214, 2.434, 11.318], ["Al", 2.105, 1.216, 12.371], ["Ru", -0.004, -0.002, 13.124], ["Al", 4.214, 2.433, 14.004], ["Ru", 2.105, 1.216, 14.9], ["Al", -0.004, -0.002, 15.724], ["Ru", 4.214, 2.434, 16.598], ["Al", 2.105, 1.216, 17.466], ["Ru", -0.004, -0.002, 18.323], ["Al", 4.214, 2.434, 19.183], ["Ru", 2.105, 1.217, 20.044]], "upper_crystal": {"fills_the_heights_above_A": 20.475, "vectors_A": [[-2.1093, -3.6535, 0.0], [2.1093, -3.6535, 0.0], [0.0, -2.4357, 1.7223]], "atoms_A": [["Ru", 2.105, 1.217, 20.044], ["Al", 2.105, 1.217, 22.628]]}}, "run_times": ["r²SCAN relaxation of the bulk, in our DFT code, 2 runs (1 to 2 atoms): 5 to 8 s each on 16 vCPUs (AMD EPYC).", "r²SCAN relaxation of the faulted cell, in our DFT code (46 atoms): 8 s on one H200.", "r²SCAN single points of the grains' perfect crystals, in our DFT code, 2 runs (2 atoms): 10 to 17 s each on one H100.", "r²SCAN single point of the bicrystal, in our DFT code (46 atoms): 29 s on one H200.", "PBEsol relaxation of the bulk, in our DFT code, 2 runs (1 to 2 atoms): 5 to 6 s each on 16 vCPUs (AMD EPYC).", "PBEsol single point of the bicrystal, in our DFT code (46 atoms): 25 s on one H100.", "PBEsol single points of the grains' perfect crystals, in our DFT code (2 atoms): 15 s on one H200.", "RPBE relaxation of the bulk, in our DFT code, 2 runs (1 to 2 atoms): 6 s each on 16 vCPUs (AMD EPYC).", "RPBE single point of the bicrystal, in our DFT code (46 atoms): 28 s on one H200.", "RPBE single points of the grains' perfect crystals, in our DFT code (2 atoms): 15 s on one H200.", "r²SCAN single point of elemental Al, in our DFT code (1 atoms): 7 s on one H200.", "PBEsol single point of elemental Al, in our DFT code (1 atoms): 6 s on 16 vCPUs (AMD EPYC).", "RPBE single point of elemental Al, in our DFT code (1 atoms): 6 s on 16 vCPUs (AMD EPYC).", "r²SCAN transmission in our DFT code (58 atoms): 83 s on one H200.", "PBEsol transmission in our DFT code (58 atoms): 64 s on one H100.", "LAK transmission in our DFT code (58 atoms): 108 s on one H200."]}